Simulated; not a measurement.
{"formula": "CdBr2", "space_group": "R-3m", "property": "electronic permittivity and Born charges", "method": {"name": "HSE06 perturbation theory, with the ions held, on the structure from r²SCAN+rVV10", "program": "dft", "known_error": "In our tests of HSE06 on 19 crystals without moments, the electronic permittivity was typically 2% from the measured one, and at worst 35% too low."}, "notes": ["The indices and the reflectance, at normal incidence, hold well below the gap and above the vibrations, and the polarisability is by Clausius and Mossotti's relation. A single permittivity is a mean over directions, and the single index and the reflectance follow from the mean electronic permittivity. The principal indices are listed lowest first, and the birefringence is their spread.", "Tensors have x along a and y in the plane of a and b, and a Born tensor is that of the atom at its site's listed position, with a row for each direction of the field.", "The structure's stability wasn't tested in HSE06.", "The remaining notes are on the crystal's structure and ground state.", "The gap of a halide in r²SCAN+rVV10 is typically 25 to 35% too narrow, by our tests."], "values": {"electronic_permittivity": 3.77, "refractive_index": 1.94, "principal_refractive_indices": [1.837, 1.991, 1.991], "birefringence": 0.154, "reflectance_below_the_gap": 0.102, "electronic_polarisability_Å3_per_formula_unit": 9.89, "electronic_permittivity_tensor": [[3.96, 0, 0], [0, 3.96, 0], [0, 0, 3.37]], "born_charges_e": [{"site": "Cd", "mean": 2.4, "tensor": [[2.76, 0, 0], [0, 2.76, 0], [0, 0, 1.68]]}, {"site": "Br", "mean": -1.2, "tensor": [[-1.38, 0, 0], [0, -1.38, 0], [0, 0, -0.84]]}]}, "measured": ["Measured: refractive index 1.866 (at 589 nm, least principal value)."], "structure": {"cell": {"a": 3.981, "c": 18.869}, "sites": [["Cd", "3a", 0, 0, 0], ["Br", "6c", 0, 0, 0.2503]], "relaxed_in": "r²SCAN+rVV10", "starting_structure": "a calculated one from the Materials Project"}, "ground_state": {"method": "r²SCAN+rVV10", "program": "dft", "energy_above_hull_meV_per_atom": 0, "magnetic_order": "none"}, "run_times": {"this_property": ["HSE06 single point (3 atoms, 32 k-points): 3 s on 16 vCPUs (Intel Xeon).", "HSE06 DFPT permittivity and Born charges with their ground state (3 atoms, 32 k-points, further k-points of its own for the field's response): 67 s on 16 vCPUs (Intel Xeon).", "Together these used 19 vCPU-minutes."]}}